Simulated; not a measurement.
{"material": "Ir(111) on HfGeO₄(112) (scheelite structure)", "family": "metal films on oxides and halides", "design": {"metal": "Ir(111)", "substrate": "HfGeO4(112)"}, "interface": "Ir(111) on HfGeO₄(112) (scheelite structure)", "metal_structure": "fcc", "model": "A clean film on a clean face, at 0 K. It is strained to a common cell with at least six of its atoms to a layer, and never to a smaller one or a multiple of that, even where the two lattices match, so it usually meets the face at many different sites. The work of adhesion is the work to part them, or twice the metal's surface energy if that is less. The contact angle follows from it by the Young–Dupré equation.", "method": "r²SCAN+rVV10 with PAW at 450 eV, in the DFT code. The learned potential PET-MAD searched for the face's reconstruction and the film's placing, and DFT relaxed the lowest that it found, with the ceramic's lower half held and the film's outer layers rigid. There is no dipole correction. Each material's crystal and surface energy, and an insulator's band edges, were calculated once beforehand, and aren't among this design's timed runs.", "check_against_measurements": {"summary": "The work of adhesion was compared with published wetting, mostly read at second hand (Harding 1970, Ogino 1973, Li 1992, Gladkikh 2015, and others). Nearly all is of liquid drops, whose works were divided by 0.78, the median ratio of the liquids' measured tensions to the calculated surface energies. On 46 pairs, changes were 0.73 J/m² off, against 0.84 for predicting none, but changes of substrate alone were no better than predicting none, and Fe, Co and Ni on silica came out about 1 J/m² too low. So the least change is supported only for a change of metal. A single contact angle, fitted to all pairs, does better, at 0.60. Pairs that reacted in the laboratory were left out, though some are allowed here, such as Ti on MgO. The angle was not scored, and the height and the barrier are unchecked. Three pairs that were found later, on Y₂O₃ and BaTiO₃, were missed by 0.4 to 0.6 J/m², and leave those figures nearly as they are. Only 16 of the listed crystals were compared, so the rest are unchecked, as are films of Sb, Bi and compounds.", "properties": {"work of adhesion": {"bar": "missed, with an error in a change of 0.73 J/m² where at most 0.45 was allowed, and 73% of signs right where 80% were needed", "least_change_taken_as_resolved": "0.8 J/m²"}}, "failed": {"a work of adhesion's change between two substrates": "an error in a change of 0.68 J/m², against a bar of 0.45 and 0.60 for predicting no change"}}, "work_of_adhesion_J_per_m2": 1.74, "work_to_part_J_per_m2": 1.74, "work_to_part_before_sides_relax_J_per_m2": 2.7, "work_to_part_by_PET_MAD_J_per_m2": 1.19, "given_back_as_sides_relax_J_per_m2": {"film": 0.2, "ceramic": 0.76}, "contact_angle_degrees": 114, "metal_surface_energy_J_per_m2": 2.91, "ceramic_surface_energy_mean_of_both_faces_J_per_m2": 1.83, "first_layer_above_highest_ceramic_atom_angstrom": 1.74, "first_layer_to_nearest_ceramic_atom": {"Ir–O": {"least_angstrom": 2.0, "mean_angstrom": 2.53, "film_atoms": 14, "film_atoms_near_the_least": 7, "near_means_within_angstrom": 0.35}, "Ir–Ge": {"least_angstrom": 2.47, "mean_angstrom": 3.36, "film_atoms": 14, "film_atoms_near_the_least": 2, "near_means_within_angstrom": 0.35}, "Ir–Hf": {"least_angstrom": 2.94, "mean_angstrom": 3.52, "film_atoms": 14, "film_atoms_near_the_least": 5, "near_means_within_angstrom": 0.35}}, "in_the_top_angstrom_of_a_cell_of_the_bare_face": "5 O", "area_angstrom2": 85.8, "film_principal_strains": [0.0077, -0.0447], "angle_as_laid_between_film_shortest_in_plane_bond_and_face_shortest_repeat_degrees": 10.3, "k_mesh": [4, 2, 1], "electron_barrier_with_HSE06_edges_eV": 2.96, "ceramic_HSE06_gap_on_its_mesh_eV": 6.27, "barrier_range_over_the_middle_atoms_eV": 0.87, "barrier_definition": "The bulk's HSE06 conduction edge, lined up on the electrostatic potential at the slab's middle atoms, less the slab's r²SCAN+rVV10 Fermi level. The range is the span of those atoms' line-ups. That span is between single sites of a thin, relaxed slab, and isn't the mean's error. In 173 test designs the innermost atoms alone moved the mean by at most about 0.25 eV.", "bulk_HSE06_and_r2SCAN_edges_seconds_on_16_CPUs": 67, "crystals": ["HfGeO₄ is indexed in I41/a, with a = 4.846 Å, c = 10.479 Å, as DFT relaxed it. It started from the Crystallography Open Database's entry 1001684, which PET-MAD relaxed first."], "structure_relaxed_by_PET_MAD": {"cell_angstrom": [[-6.853, 0.0, 0.0], [0.0, -12.521, 0.0], [0.0, 0.0, 27.489]], "elements": ["O", "O", "O", "O", "O", "O", "O", "O", "Ge", "Ge", "Ge", "Ge", "Hf", "Hf", "Hf", "Hf", "O", "O", "O", "O", "O", "O", "O", "O", "O", "O", "O", "O", "O", "O", "O", "O", "Ge", "Ge", "Hf", "Hf", "Hf", "Hf", "Ge", "Ge", "O", "O", "O", "O", "O", "O", "O", "O", "O", "O", "O", "O", "O", "O", "O", "O", "Ge", "Ge", "Hf", "Hf", "Ge", "Ge", "Hf", "Hf", "O", "O", "O", "O", "O", "O", "O", "O", "Ir", "Ir", "Ir", "Ir", "Ir", "Ir", "Ir", "Ir", "Ir", "Ir", "Ir", "Ir", "Ir", "Ir", "Ir", "Ir", "Ir", "Ir", "Ir", "Ir", "Ir", "Ir", "Ir", "Ir", "Ir", "Ir", "Ir", "Ir", "Ir", "Ir", "Ir", "Ir", "Ir", "Ir", "Ir", "Ir", "Ir", "Ir", "Ir", "Ir", "Ir", "Ir", "Ir", "Ir", "Ir", "Ir", "Ir", "Ir", "Ir", "Ir", "Ir", "Ir", "Ir", "Ir", "Ir", "Ir"], "positions_angstrom": [[-4.477, -5.228, 5.5], [-4.477, -11.488, 5.5], [-1.642, -5.016, 5.956], [-1.642, -11.276, 5.956], [-0.134, -0.985, 5.787], [-0.134, -7.245, 5.787], [-3.188, -1.47, 6.148], [-3.188, -7.73, 6.148], [-1.65, -0.558, 6.524], [-1.65, -6.818, 6.524], [-0.171, -3.904, 6.681], [-0.171, -10.164, 6.681], [-5.12, -0.535, 6.543], [-5.12, -6.795, 6.543], [-3.523, -3.851, 6.601], [-3.523, -10.111, 6.601], [-5.503, -2.965, 6.473], [-5.503, -9.225, 6.473], [-1.54, -3.063, 7.36], [-1.54, -9.323, 7.36], [-6.332, -5.266, 7.523], [-6.332, -11.527, 7.523], [-3.671, -5.554, 7.761], [-3.671, -11.814, 7.761], [-1.395, -0.677, 8.318], [-1.395, -6.937, 8.318], [-5.445, -0.961, 8.663], [-5.445, -7.221, 8.663], [-3.692, -3.055, 8.645], [-3.692, -9.315, 8.645], [-6.65, -3.396, 9.286], [-6.65, -9.656, 9.286], [-5.14, -2.496, 9.482], [-5.14, -8.756, 9.482], [-1.713, -2.496, 9.482], [-1.713, -8.756, 9.482], [0.0, -5.626, 9.482], [0.0, -11.886, 9.482], [-3.426, -5.626, 9.482], [-3.426, -11.886, 9.482], [-1.911, -4.715, 9.652], [-1.91, -10.969, 9.691], [-4.917, -5.083, 10.272], [-4.924, -11.401, 10.339], [-3.066, -0.924, 10.267], [-3.122, -7.202, 10.224], [-0.286, -1.114, 10.67], [-0.336, -7.402, 10.63], [-4.848, -2.546, 11.21], [-4.844, -8.871, 11.224], [-2.005, -2.885, 11.536], [-2.119, -9.098, 11.551], [-0.207, -4.972, 11.715], [-0.215, -11.17, 11.82], [-3.162, -5.295, 12.21], [-3.154, -11.555, 12.318], [-1.651, -4.317, 12.666], [-1.684, -10.487, 12.646], [-3.24, -1.26, 12.307], [-3.366, -7.453, 12.247], [0.191, -1.392, 12.36], [0.03, -7.461, 12.358], [-5.077, -4.398, 12.31], [-5.138, -10.614, 12.393], [-5.252, -0.393, 12.824], [-5.292, -6.588, 12.637], [-1.321, -1.012, 13.244], [-1.517, -7.011, 13.138], [0.491, -2.973, 13.18], [0.272, -9.034, 13.175], [-3.767, -2.897, 13.368], [-3.928, -8.992, 13.553], [-4.451, -7.979, 15.398], [-8.859, -6.985, 15.233], [-6.404, -6.106, 15.404], [-4.963, -10.641, 15.454], [-2.495, -9.754, 14.883], [-6.914, -8.812, 15.31], [-5.476, -13.225, 15.358], [-3.037, -12.364, 15.424], [-7.425, -11.431, 15.407], [-6.006, -15.93, 15.271], [-3.531, -15.072, 15.335], [-7.943, -14.098, 15.334], [-3.992, -17.739, 15.394], [-8.407, -16.878, 15.142], [-5.949, -7.588, 17.552], [-3.487, -6.716, 17.532], [-7.917, -5.785, 17.563], [-6.461, -10.26, 17.611], [-3.985, -9.384, 17.619], [-8.398, -8.487, 17.513], [-6.944, -12.961, 17.579], [-4.488, -12.064, 17.624], [-8.901, -11.147, 17.604], [-7.448, -15.622, 17.515], [-4.987, -14.746, 17.542], [-2.544, -13.873, 17.559], [-5.478, -17.386, 17.557], [-3.015, -16.533, 17.572], [-7.454, -7.278, 19.776], [-5.006, -6.384, 19.776], [-2.559, -5.489, 19.776], [-7.943, -9.961, 19.776], [-5.496, -9.067, 19.776], [-3.048, -8.172, 19.776], [-8.433, -12.644, 19.776], [-5.985, -11.75, 19.776], [-3.538, -10.855, 19.776], [-8.922, -15.327, 19.776], [-6.475, -14.432, 19.776], [-4.027, -13.538, 19.776], [-6.964, -17.116, 19.776], [-4.517, -16.221, 19.776], [-4.517, -7.874, 21.99], [-8.922, -6.98, 21.99], [-6.475, -6.086, 21.99], [-5.006, -10.557, 21.99], [-2.559, -9.663, 21.99], [-6.964, -8.768, 21.99], [-5.496, -13.24, 21.99], [-3.048, -12.346, 21.99], [-7.454, -11.451, 21.99], [-5.985, -15.923, 21.99], [-3.538, -15.029, 21.99], [-7.943, -14.134, 21.99], [-4.027, -17.712, 21.99], [-8.433, -16.817, 21.99]]}, "structure_relaxed_by_DFT": {"cell_angstrom": [[-6.853, 0.0, 0.0], [0.0, -12.521, 0.0], [0.0, 0.0, 27.489]], "elements": ["O", "O", "O", "O", "O", "O", "O", "O", "Ge", "Ge", "Ge", "Ge", "Hf", "Hf", "Hf", "Hf", "O", "O", "O", "O", "O", "O", "O", "O", "O", "O", "O", "O", "O", "O", "O", "O", "Ge", "Ge", "Hf", "Hf", "Hf", "Hf", "Ge", "Ge", "O", "O", "O", "O", "O", "O", "O", "O", "O", "O", "O", "O", "O", "O", "O", "O", "Ge", "Ge", "Hf", "Hf", "Ge", "Ge", "Hf", "Hf", "O", "O", "O", "O", "O", "O", "O", "O", "Ir", "Ir", "Ir", "Ir", "Ir", "Ir", "Ir", "Ir", "Ir", "Ir", "Ir", "Ir", "Ir", "Ir", "Ir", "Ir", "Ir", "Ir", "Ir", "Ir", "Ir", "Ir", "Ir", "Ir", "Ir", "Ir", "Ir", "Ir", "Ir", "Ir", "Ir", "Ir", "Ir", "Ir", "Ir", "Ir", "Ir", "Ir", "Ir", "Ir", "Ir", "Ir", "Ir", "Ir", "Ir", "Ir", "Ir", "Ir", "Ir", "Ir", "Ir", "Ir", "Ir", "Ir", "Ir", "Ir"], "positions_angstrom": [[-4.477, -5.228, 5.5], [-4.477, -11.488, 5.5], [-1.642, -5.016, 5.956], [-1.642, -11.276, 5.956], [-0.134, -0.985, 5.787], [-0.134, -7.245, 5.787], [-3.188, -1.47, 6.148], [-3.188, -7.73, 6.148], [-1.65, -0.558, 6.524], [-1.65, -6.818, 6.524], [-0.171, -3.904, 6.681], [-0.171, -10.164, 6.681], [-5.12, -0.535, 6.543], [-5.12, -6.795, 6.543], [-3.523, -3.851, 6.601], [-3.523, -10.111, 6.601], [-5.503, -2.965, 6.473], [-5.503, -9.225, 6.473], [-1.54, -3.063, 7.36], [-1.54, -9.323, 7.36], [-6.332, -5.266, 7.523], [-6.332, -11.527, 7.523], [-3.671, -5.554, 7.761], [-3.671, -11.814, 7.761], [-1.395, -0.677, 8.318], [-1.395, -6.937, 8.318], [-5.445, -0.961, 8.663], [-5.445, -7.221, 8.663], [-3.692, -3.055, 8.645], [-3.692, -9.315, 8.645], [-6.65, -3.396, 9.286], [-6.65, -9.656, 9.286], [-5.14, -2.496, 9.482], [-5.14, -8.756, 9.482], [-1.713, -2.496, 9.482], [-1.713, -8.756, 9.482], [0.0, -5.626, 9.482], [0.0, -11.886, 9.482], [-3.426, -5.626, 9.482], [-3.426, -11.886, 9.482], [-1.909, -4.714, 9.619], [-1.909, -10.968, 9.66], [-4.917, -5.065, 10.24], [-4.923, -11.406, 10.319], [-3.06, -0.921, 10.257], [-3.124, -7.205, 10.204], [-0.278, -1.118, 10.643], [-0.34, -7.402, 10.609], [-4.85, -2.532, 11.199], [-4.832, -8.877, 11.209], [-2.002, -2.89, 11.512], [-2.113, -9.104, 11.54], [-0.205, -4.975, 11.688], [-0.21, -11.162, 11.797], [-3.152, -5.281, 12.135], [-3.142, -11.548, 12.294], [-1.648, -4.322, 12.635], [-1.67, -10.488, 12.658], [-3.234, -1.253, 12.305], [-3.367, -7.453, 12.23], [0.212, -1.411, 12.324], [0.025, -7.444, 12.337], [-5.062, -4.404, 12.305], [-5.136, -10.611, 12.408], [-5.25, -0.404, 12.806], [-5.286, -6.591, 12.55], [-1.305, -1.038, 13.185], [-1.529, -6.993, 13.093], [0.496, -2.99, 13.136], [0.259, -9.02, 13.13], [-3.768, -2.896, 13.313], [-3.93, -8.987, 13.499], [-4.456, -7.943, 15.318], [-8.856, -6.975, 15.185], [-6.416, -6.09, 15.319], [-4.985, -10.642, 15.344], [-2.53, -9.742, 14.886], [-6.908, -8.806, 15.257], [-5.484, -13.212, 15.264], [-3.051, -12.361, 15.32], [-7.446, -11.423, 15.304], [-6.012, -15.934, 15.218], [-3.537, -15.063, 15.27], [-7.95, -14.09, 15.264], [-4.003, -17.734, 15.3], [-8.425, -16.858, 15.102], [-5.964, -7.575, 17.45], [-3.507, -6.693, 17.453], [-7.928, -5.772, 17.473], [-6.467, -10.249, 17.514], [-4.002, -9.372, 17.521], [-8.416, -8.471, 17.434], [-6.964, -12.937, 17.463], [-4.506, -12.062, 17.53], [-8.918, -11.131, 17.492], [-7.456, -15.602, 17.436], [-5.003, -14.731, 17.452], [-2.562, -13.855, 17.466], [-5.485, -17.382, 17.458], [-3.028, -16.522, 17.481], [-7.466, -7.266, 19.691], [-5.019, -6.372, 19.691], [-2.572, -5.477, 19.691], [-7.956, -9.949, 19.691], [-5.508, -9.055, 19.691], [-3.061, -8.16, 19.691], [-8.445, -12.632, 19.691], [-5.998, -11.738, 19.691], [-3.55, -10.843, 19.691], [-8.935, -15.315, 19.691], [-6.487, -14.42, 19.691], [-4.04, -13.526, 19.691], [-6.977, -17.104, 19.691], [-4.529, -16.209, 19.691], [-4.529, -7.862, 21.905], [-8.935, -6.968, 21.905], [-6.487, -6.074, 21.905], [-5.019, -10.545, 21.905], [-2.571, -9.651, 21.905], [-6.977, -8.756, 21.905], [-5.508, -13.228, 21.905], [-3.061, -12.334, 21.905], [-7.466, -11.439, 21.905], [-5.998, -15.911, 21.905], [-3.55, -15.017, 21.905], [-7.956, -14.122, 21.905], [-4.04, -17.7, 21.905], [-8.445, -16.805, 21.905]]}, "run_times": ["search of a film's placings with PET-MAD (128 atoms): 134 s on 16 vCPUs (AMD EPYC).", "r²SCAN+rVV10 relaxation of a slab, 5 runs (56 to 128 atoms): 19 to 571 s each on 16 vCPUs (AMD EPYC).", "r²SCAN+rVV10 levels of a slab (128 atoms): 93 s on 16 vCPUs (AMD EPYC)."]}